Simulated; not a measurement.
{"formula": "Cu3Mn2O8", "space_group": "P-1", "property": "magnetic ground state among collinear orders", "method": {"name": "r²SCAN+U (U = 3 eV on Cu and 1.7 eV on Mn)", "program": "dft", "known_error": "On oxides and halides with a U in our tests, it told rightly whether a magnet has a net moment or is an antiferromagnet in 158 of 184, missed measured ordered moments by 0.3 μB on average, and gave an order to 10 of 11 that really have none. Its competing phases and elements may have used any of our builds. Put on one zero, their energies agreed within 0.13 meV per atom in nine of ten, but about one magnetic run in fifty ended in another state."}, "notes": ["The moments are spins alone, and a site's is that within a sphere whose radius is about 0.4 of its atom's shortest bond.", "A label such as Cu1 counts that element's sites, in the structure's order.", "In our tests on ten oxides and oxychlorides of divalent Cu, the gap in r²SCAN with a U missed measured ones by 0.4 eV on average, and was from 1.0 too narrow to 0.4 too wide.", "Where Cu is beyond divalent, the gap and the moments can be false: r²SCAN with a U gave both to LaCuO₃, whose films are paramagnetic metals (Wang et al., arXiv:2504.07369, 2025)."], "caution": "Some of these results are doubtful; see the notes after them.", "values": {"magnetic_order": "antiferromagnetic", "kind_of_order_is_decided_in_this_method": true, "net_moment_μB_per_formula_unit": 0.0, "site_moments_μB": {"Cu1": [0.64, -0.64], "Cu2": [0.68, -0.68], "Mn": [1.49, -1.49], "O2": [0.09, -0.09], "O3": [0.06, -0.06]}, "list_of_orders": [{"order": "the ground state's order (spins opposed in all of the Cu2–Cu2 pairs at 2.94 Å, all of the Cu1–Mn pairs at 3.06 Å, all of the Cu2–Mn pairs at 3.15 Å, all of the Cu1–Mn pairs at 3.17 Å, all of the Cu2–Mn pairs at 3.34 Å, none at 3.38 Å and all at 3.40 Å)", "energy_meV_per_magnetic_atom": -77}, {"order": "Cu opposed to Mn (spins opposed in none of the Cu2–Cu2 pairs at 2.94 Å, all of the Cu1–Mn pairs at 3.06 Å, all of the Cu2–Mn pairs at 3.15 Å, all of the Cu1–Mn pairs at 3.17 Å, all of the Cu2–Mn pairs at 3.34 Å, all at 3.38 Å and all at 3.40 Å)", "energy_meV_per_magnetic_atom": -73}, {"order": "spins opposed in all of the Cu2–Cu2 pairs at 2.94 Å, all of the Cu1–Mn pairs at 3.06 Å, half of the Cu2–Mn pairs at 3.15 Å, all of the Cu1–Mn pairs at 3.17 Å, none of the Cu2–Mn pairs at 3.34 Å, all at 3.38 Å and all at 3.40 Å", "energy_meV_per_magnetic_atom": -73}, {"order": "parallel spins", "energy_meV_per_magnetic_atom": 0}]}, "structure": {"cell": {"a": 5.05, "b": 5.372, "c": 6.406, "alpha": 69.58, "beta": 87.25, "gamma": 68.3}, "sites": [["Cu", "1a", 0, 0, 0], ["Cu", "2i", 0.2715, 0.2108, 0.3183], ["Mn", "2i", 0.3636, 0.3495, 0.7792], ["O", "2i", 0.1384, 0.6769, 0.6453], ["O", "2i", 0.2252, 0.2076, 0.0231], ["O", "2i", 0.3148, 0.6399, 0.1707], ["O", "2i", 0.3763, 0.1379, 0.6258]], "relaxed_in": "r²SCAN+U (U = 3 eV on Cu and 1.7 eV on Mn)", "starting_structure": "a calculated one from the Open Quantum Materials Database"}, "ground_state": {"method": "r²SCAN+U", "program": "dft", "energy_above_hull_meV_per_atom": 190}, "notes_on_the_results": {"notes": ["By their coarse meshes of k-points, the list's energies can be several meV off.", "Spins are opposed in all of the Cu2–Cu2 pairs at 2.97 Å and in all of the Cu1–Mn pairs at 3.06 Å.", "This is the lowest state found from 39 collinear starts. The list's distances and energies, per Cu or Mn atom, are from rougher runs with fewer k-points, on the structure relaxed from parallel spins. With the two compared states relaxed and with the full k-points, this state lies 81 meV per Cu or Mn atom below parallel spins. In rougher runs, whose k-points may differ, another magnetic order lies only 3.4 meV per Cu or Mn atom above the one that is given, and has a gap in r²SCAN+U that is about 0.3 eV narrower. The list leaves out further states, from −69 up.", "The electrons with a U may settle in several states, and this is the lowest that a search found in this cell."]}}